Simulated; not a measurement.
{"formula": "YAuSe2", "space_group": "P-42_1m", "property": "lattice thermal conductivity", "of": {"temperature_K": 300}, "method": {"name": "harmonic phonons by finite displacements in r²SCAN", "program": "Our DFT code for the forces and phonopy 4.13 for the interpolation, with our own scripts for the force constants and sums", "known_error": "In our tests of r²SCAN, 11 of 136 crystals with a measured structure had an imaginary mode, and in 7 crystals whose lowest mode was at 20i to 73i cm⁻¹, VASP's lay within 9 cm⁻¹ of it."}, "notes": ["The values leave out spin–orbit coupling."], "caution": "The crystal's structure or ground state is in some doubt; see the notes after the results.", "values": {"conductivity_W_per_m_K": null}, "structure": {"cell": {"a": 6.564, "c": 4.478}, "sites": [["Y", "2c", 0, 0.5, 0.1902], ["Au", "2a", 0, 0, 0], ["Se", "4e", 0.2003, 0.7003, 0.7112]], "relaxed_in": "r²SCAN", "starting_structure": "a calculated one from the Alexandria database"}, "ground_state": {"method": "r²SCAN", "program": "our DFT code", "energy_above_hull_meV_per_atom": 93, "magnetic_order": "none"}, "notes_on_the_results": {"notes": ["No conductivity was calculated, since the Boltzmann equation needs every phonon to be real.", "There are imaginary modes at 1 of the 6 wavevectors that were calculated. The lowest calculated mode is 7i cm⁻¹ at Γ. It has 100% of its kinetic energy on Au, and moves the atoms mostly along c. Au moves furthest. So the crystal would probably distort at 0 K, unless zero-point motion prevents it. Heat can make such a structure stable, which harmonic phonons can't show.", "The remaining notes are on the crystal's structure and ground state.", "Another structure of this formula, one built by analogy with a form of YAgSe₂, in space group Pnma, lies 37 meV per atom below the crystal.", "At its size, the gap in r²SCAN is typically 20 to 40% too narrow, by our tests, and can be under half the real one."]}, "run_times": {"this_property": ["Our DFT code, r²SCAN single point (8 atoms, 384 k-points): 37 s on 4 vCPUs (Intel Xeon).", "Our DFT code, r²SCAN single point, 33 runs: from 12 s (8 atoms, 384 k-points) to 94 s (16 atoms, 192 k-points) on 16 vCPUs, summing to 27 min.", "Our DFT code, r²SCAN DFPT permittivity and Born charges with their ground state (8 atoms, 192 k-points, further k-points of its own for the field's response): 34 s on 16 vCPUs (AMD EPYC).", "phonopy, phonon spectrum and thermal properties from given force constants (8 atoms): 2 s on 4 vCPUs (AMD EPYC).", "phonopy, phonon density of states from given force constants (8 atoms): 2 s on 4 vCPUs (AMD EPYC).", "Together these used 7.5 vCPU-hours."]}}